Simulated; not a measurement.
{"formula": "LaScS3", "space_group": "Pnma", "property": "spin–orbit splittings at the band edges", "method": {"name": "r²SCAN with spin–orbit coupling", "program": "dft", "known_error": "In our tests on 11 semiconductors with no atom heavier than tellurium, r²SCAN's split-off energies were typically 5% under the measured ones (in Carrier and Wei, arXiv:cond-mat/0403409), while its gaps are usually too narrow, and its spin splittings have had only one test against measurement (Sakano et al., arXiv:1205.3005)."}, "notes": ["The bands, and so the gap, were made self-consistent with spin–orbit coupling, with no atom moved.", "The crystal has an inversion, which with time reversal keeps every level twofold, so no band's spins are split.", "The remaining notes are on the crystal's structure and ground state.", "The gap in r²SCAN is typically 20 to 30% too narrow, by our tests."], "caution": "Some of these results are doubtful; see the notes after them.", "structure": {"cell": {"a": 7.205, "b": 9.639, "c": 6.588}, "sites": [["La", "4c", 0.0929, 0.25, 0.4677], ["Sc", "4a", 0, 0, 0], ["S", "4c", 0.468, 0.25, 0.6172], ["S", "8d", 0.1897, 0.558, 0.6825]], "relaxed_in": "r²SCAN", "starting_structure": "a calculated one from the Materials Project"}, "values": {"r²SCAN_gap_without_the_coupling_eV": 2.06, "r²SCAN_gap_with_the_coupling_eV": 2.05, "valence_top_at": "Γ", "conduction_bottom_at": "Γ", "valence_spin_splitting_meV": 0, "valence_spin_splitting_coefficient_α_eV_Å": 0, "conduction_spin_splitting_meV": 0, "conduction_spin_splitting_coefficient_α_eV_Å": 0}, "ground_state": {"method": "r²SCAN", "program": "dft", "energy_above_hull_meV_per_atom": 0, "magnetic_order": "none"}, "notes_on_the_results": {"notes": ["Without the coupling, the valence edge at Γ has three levels within 173 meV. With it, the second pair of levels there lies 136 meV lower than the first, and the third 240 meV lower. The closest fit to one threefold level has a split-off energy of 129 meV. That doesn't count as a value, since without the coupling another level lies only 218 meV beyond them, and may be among those pairs.", "Without the coupling, the conduction edge isn't a threefold level that lies clear of the other bands, so it gets no split-off energy."]}, "run_times": {"this_property": ["r²SCAN+SOC single point with band energies (20 atoms, 24 k-points, with a search for the band edges over many further k-points): 23 s on 16 vCPUs (AMD EPYC)."]}}